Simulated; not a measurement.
{"formula": "Ni3N", "space_group": "P6_322", "property": "dilute substitutional solute", "of": {"solute": "Ag"}, "method": {"name": "r²SCAN supercell, relaxed in a fixed cell and corrected for its strain", "program": "dft", "known_error": "In pure non-magnetic metals, plain r²SCAN missed 22 measured heats of solution by 0.13 eV on average and up to 0.5, 32 changes of volume by 0.6 Å³ and up to 3.8, with transition metals' the worst, and 18 bindings with a vacancy by 0.07 eV and up to 0.2, and all three heats at saturation were 0.3 to 0.7 eV too high; no compound was checked."}, "notes": ["One atom of Ag took the place of one of Ni or N in a supercell of 96 atoms that repeats every 10.1 Å, and the atoms were relaxed in the fixed cell. Each of two unlike sites was calculated."], "values": {"replaces": "Ni", "heat_of_solution_from_its_element_eV": 1.51, "chemical_potential_of_the_replaced_atom_for_that_heat_from_its_element_eV": 0.0, "heat_of_solution_at_saturation_eV": 1.51, "change_of_volume_Å3_per_solute_atom": 7.5}, "structure": {"cell": {"a": 4.574, "c": 4.238}, "sites": [["Ni", "6g", 0.329, 0, 0], ["N", "2c", "1/3", "2/3", 0.25]], "relaxed_in": "r²SCAN", "starting_structure": "a calculated one from the Materials Project"}, "ground_state": {"method": "r²SCAN", "program": "dft", "energy_above_hull_meV_per_atom": 31, "magnetic_order": "none"}, "notes_on_the_results": {"notes": ["Its heat of solution on Ni is 1.51 eV, counted from fcc Ag (space group Fm-3m). By these energies the host lies above a mixture of other phases, and so can't grow in equilibrium. The conditions that those would set stand in for its growth, with a chemical potential, counted from the element at 0 K, of 0.00 eV for Ni. Those conditions are richer in its gas than 1 bar at 1000 K, so that limit isn't kept here. The heat would be 4.67 eV on N. None of the compounds of Ag that were calculated would form first in that growth, so the heat at saturation is the same. The higher the heat at saturation, the less dissolves. The host lies 27 meV per atom above its competing phases of other formulas, and is taken as level with them for the chemical potentials, which is a convention: setting them by the host and some of those phases could move a heat by many times that much.", "With the Ag on Ni, relaxing moves the nearest atoms: 2 N by 0.23 Å outwards. The Ag ends 0.28 Å off the site, and as nearest neighbours has 2 N at 2.23 Å and 6 Ni at 2.51 to 2.62 Å. By the cell's stress and the host's bulk modulus, each atom of Ag would swell the crystal by 7.5 Å³, or 78% of a mean atom's volume. For the fixed cell's strain, 0.03 eV has been taken off its energy there. For a large misfit, larger cells changed the heats by up to 0.2 eV in our three tests, and may change them by more. The Ag has next to no moment.", "On N the Ag would change the volume by +18.6 Å³, and has 6 Ni at 2.34 Å.", "No site between the atoms was calculated. Each cell was relaxed again after the Ag had been pushed 0.3 Å off its place, so that no symmetry could hold it. That gained no more than 0.02 eV. A lower form may still have been missed. Zero-point motion and the entropy of vibrations are left out."]}, "run_times": {"this_property": ["Choice of a supercell: 2 s on 16 vCPUs (Intel Xeon).", "r²SCAN single point (8 atoms, 2,112 k-points): 45 s on 16 vCPUs (AMD EPYC).", "r²SCAN single point, 6 runs: from 31 s (8 atoms, 2,112 k-points) to 11 min (96 atoms, 176 k-points) on 16 vCPUs (AMD EPYC), summing to 24 min.", "r²SCAN relaxation in a fixed cell, 6 runs (96 atoms, 3×3×3 k-mesh): from 2.2 min to 4.2 min (both of those: 5 steps) on 16 vCPUs (AMD EPYC), summing to 20 min.", "Together these used 12 vCPU-hours.", "Its runs, timed or not, include those on the perfect crystal, but not any shared ones behind its elements' energies and its competing phases."]}}